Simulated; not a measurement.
{"formula": "Ca3Sn2N2", "space_group": "I4/mmm", "property": "Bader charges", "method": {"name": "r²SCAN, with Bader's analysis of the density", "program": "our DFT code", "known_error": "In our tests on over 100 crystals, our DFT code's and VASP's mean charges of an element differed by 0.01 e in the median, and by about 0.3 e at most, in perchlorates, where our DFT code's match a calculation with all the electrons."}, "notes": ["Sites are numbered by element in the order of the structure's list, and are given only where an element's atoms differ by 0.05 e or more.", "A Bader charge is not an oxidation state: in a salt it's usually smaller, and in an alloy it also counts how the atoms share the space.", "Our own script averages the atoms' charges, and gives any maximum of the density on a bond between two like atoms of a non-metal or metalloid to those atoms.", "Electrons between the atoms, as in an electride, count as an atom's unless the density has a maximum there.", "The values leave out spin–orbit coupling."], "structure": {"cell": {"a": 3.594, "c": 21.69}, "sites": [["Ca", "2a", 0, 0, 0], ["Ca", "4e", 0, 0, 0.1986], ["Sn", "4e", 0, 0, 0.403], ["N", "4e", 0, 0, 0.3082]], "relaxed_in": "r²SCAN", "starting_structure": "a calculated one, made by putting other elements into a structure from the Materials Project or the Crystallography Open Database and relaxing it with the learned potential PET-OMat"}, "values": {"mean_charges_e": {"Ca": 1.41, "Sn": -0.37, "N": -1.74}, "charges_of_unlike_sites_e": {"Ca1": 1.31, "Ca2": 1.46}, "mean_basin_volumes_Å3": {"Ca": 13.3, "Sn": 32.7, "N": 17.4}}, "ground_state": {"method": "r²SCAN", "program": "our DFT code", "energy_above_hull_meV_per_atom": 1, "magnetic_order": "none"}, "run_times": {"this_property": ["Our DFT code, r²SCAN single point with Bader charges (7 atoms, 675 k-points): 10 s on 4 vCPUs (AMD EPYC)."]}}